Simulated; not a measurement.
{"formula": "Sr2AgUS5", "space_group": "Cmc2_1", "property": "effective masses", "method": {"name": "r²SCAN+rVV10 without spin–orbit coupling or phonons, as the bare bands' conductivity masses, averaged over each edge's carriers at 300 K", "program": "The DFT code and BoltzTraP2 26.3.1"}, "notes": ["A carrier's mass is the harmonic mean over directions.", "The distance to the next band is the least at one k-point, among the states within 0.1 eV of the edge.", "The moments are held in their order, which a real crystal may have lost at 300 K. Another order, even of nearly the same energy, can halve or double a heavy mass.", "Values are capped at 50 mₑ. A heavier mass is only rough, and the interpolation's noise can make it far too light.", "In reality an actinide's 5f bands are much changed by spin–orbit coupling and by correlation, which are left out, so the figures for any edge that is made of them are only a rough guide.", "The remaining notes are on the crystal's structure and ground state.", "A partly filled 5f shell has several states in r²SCAN, and a calculation can end in one that is up to 0.1 eV per atom above the lowest, with another gap and another ranking of the magnetic orders.", "The ground state's moments on uranium are the spins alone, without the orbital moments that spin–orbit coupling brings. The real moments on uranium, and their order, may be quite different, or they may vanish.", "r²SCAN puts the filled 5f levels of uranium too high and the empty ones too low, so the real gap may be much wider than r²SCAN's.", "With spin–orbit coupling a gap in r²SCAN+rVV10 is usually too narrow, so it needn't be nearer the real one than the gap without.", "r²SCAN+rVV10 can choose the wrong magnetic order, or give one to a crystal that really has none."], "caution": "Some of these results are doubtful; see the notes after them.", "values": {"electron_mass_mₑ": 10, "electron_masses_by_direction_mₑ": {"along a": 6.4, "along c": 7.5, "along b": "over 50"}, "electron_density_of_states_mass_mₑ": 7.5, "effective_density_of_conduction_states_at_300_K_per_cm3": 5.2e+20, "distance_to_the_next_conduction_band_of_its_spin_eV": 0.0, "hole_mass_mₑ": 2.5, "hole_masses_by_direction_mₑ": {"along c": 1.2, "along a": 2.6, "along b": "over 50"}, "hole_density_of_states_mass_mₑ": 4.8, "effective_density_of_valence_states_at_300_K_per_cm3": 2.6e+20, "distance_to_the_next_valence_band_of_its_spin_eV": 0.11}, "structure": {"cell": {"a": 4.081, "b": 17.143, "c": 12.458}, "sites": [["Ag", "4a", 0, 0.0571, 0], ["Sr", "4a", 0, 0.381, 0.1314], ["Sr", "4a", 0, 0.4017, 0.7665], ["U", "4a", 0, 0.2897, 0.4261], ["S", "4a", 0, 0.0033, 0.6778], ["S", "4a", 0, 0.1395, 0.4426], ["S", "4a", 0, 0.205, 0.0666], ["S", "4a", 0, 0.2207, 0.7847], ["S", "4a", 0, 0.4337, 0.3849]], "relaxed_in": "r²SCAN+rVV10", "starting_structure": "a calculated one from the Alexandria database"}, "ground_state": {"method": "r²SCAN+rVV10", "program": "dft", "energy_above_hull_meV_per_atom": 13, "magnetic_order": "antiferromagnetic"}, "notes_on_the_results": {"notes": ["Electrons: 6.43 mₑ along a, 7.54 along c and 140 along b, with a harmonic mean of 10.2. Their density-of-states mass, with all bands and valleys, is 7.50 mₑ. At the edge's own wavevector, the next band of its spin lies 0.13 eV higher. Among the states within 0.1 eV of the edge, that vertical distance falls to zero.", "Holes: 1.21 mₑ along c, 2.62 along a and over 93 along b, with a harmonic mean of 2.47. Their density-of-states mass, with all bands and valleys, is 4.79 mₑ. At the edge's own wavevector, the next band of its spin lies 0.20 eV lower. Among the states within 0.1 eV of the edge, that vertical distance falls to about 0.11 eV.", "The gap of these bands, 0.49 eV, is well under HSE06's, 1.38, so their edges may be other states than the real ones, or have other shapes.", "The magnetic cell is twice as large as the crystal's primitive cell. That folds the bands, so the next band can be the same one, brought from another wavevector.", "The remaining notes are on the crystal's structure and ground state.", "The ground state's band edges weren't searched for again with spin–orbit coupling, so its gap with that may be too wide."], "on_the_method": {"known_error": "We have no test on magnets or on bands as narrow as its electrons', whose masses depend strongly on the functional, and whose real carriers often hop as small polarons."}}, "run_times": {"this_property": ["r²SCAN+rVV10 single point with band energies, 9 runs (36 atoms, 72 k-points, spin-polarised): from 53 s (bands at 1 k-point) to 15 min (bands at 160 k-points) on 16 vCPUs, summing to 60 min.", "BoltzTraP2, band interpolation and Boltzmann transport (36 atoms, 16 bands, 668 irreducible k-points): 12 s on 4 vCPUs (Intel Xeon).", "Together these used 16 vCPU-hours."]}}